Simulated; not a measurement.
{"formula": "Cr2MnB2", "space_group": "P4/mbm", "property": "plasma frequency and Fermi velocity", "method": {"name": "r²SCAN", "program": "The DFT code and BoltzTraP2 26.3.1", "known_error": "In our tests on 28 metals, its plasma frequencies missed the measured ones by 13% in the median and were mostly too high, most of all in the magnets Fe and FeSn, at 1.7 and 2.6 times the measured."}, "notes": ["BoltzTraP2 interpolated the bands from 1324 irreducible k-points. The sums over the Fermi surface are at 300 K, without spin–orbit coupling. The plasma frequency is Drude's, unscreened. All electrons are taken to have one mean free path λ, which isn't calculated. Correlations that make electrons heavier are left out.", "These are the figures of the magnetic order that is given, and can change much with that order.", "The remaining notes are on the crystal's structure and ground state.", "r²SCAN puts the magnetic metals Cr, Fe and Co too low in energy beside many of their compounds, so one that has been made can seem unstable, most of all where that element is among its competing phases.", "r²SCAN can give a metal moments that are too large, or that the real one lacks, and can choose the wrong order."], "structure": {"cell": {"a": 5.533, "c": 2.934}, "sites": [["Cr", "4g", 0.1765, 0.6765, 0], ["Mn", "2b", 0, 0, 0.5], ["B", "4h", 0.3858, 0.8858, 0.5]], "relaxed_in": "r²SCAN", "starting_structure": "a calculated one from the Alexandria database"}, "values": {"plasma_frequency_eV": 1.62, "rms_fermi_velocity_1e5_m_per_s": 1.81, "resistivity_times_mean_free_path_1e-16_ohm_m2": 37.0, "lowest_plasma_frequency_eV": 1.49, "highest_plasma_frequency_eV": 1.85, "resistivity_times_mean_free_path_along_best_axis_1e-16_ohm_m2": 30.8, "resistivity_times_mean_free_path_along_worst_axis_1e-16_ohm_m2": 41.0}, "ground_state": {"method": "r²SCAN", "program": "dft", "energy_above_hull_meV_per_atom": 10, "magnetic_order": "antiferromagnetic"}, "notes_on_the_results": {"notes": ["The plasma frequency is 1.49 eV in the ab plane and 1.85 along c, with a root mean square of 1.62. On their own k-mesh, these sums have 0.28 states per eV and atom at the Fermi level.", "The resistivity times λ is 41.0 × 10⁻¹⁶ Ω m² in the ab plane and 30.8 along c, with a harmonic mean of 37.0."]}, "run_times": {"this_property": ["r²SCAN single point with band energies, 10 runs (20 atoms, 500 k-points, spin-polarised): from 29 s (bands at 81 k-points) to 1.9 min (bands at 262 k-points) on 16 vCPUs (AMD EPYC), summing to 10 min.", "BoltzTraP2, band interpolation and Boltzmann transport, 4 runs (20 atoms): from 6 s (22 bands, 81 irreducible k-points) to 20 s (24 bands, 1,324 irreducible k-points) on 4 vCPUs (AMD EPYC), summing to 40 s.", "Together these used 2.8 vCPU-hours."]}}